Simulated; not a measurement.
{"formula": "Mn2CrO4", "space_group": "P-1", "property": "band gap", "method": {"name": "HSE06, without phonons or spin–orbit coupling", "program": "dft", "known_error": "In our tests on 44 magnetic insulators of 3d metals, HSE06 missed the measured gap, mostly an edge of absorption, by 0.7 eV on average, and was usually too wide."}, "notes": ["Coordinates of k are in the reciprocal axes of the conventional cell.", "The remaining notes are on the crystal's structure and ground state.", "r²SCAN+U can choose the wrong magnetic order, or give one to a crystal that really has none."], "values": {"band_gap_eV": 2.31, "gap_type": "direct", "valence_top_at": "zone-boundary point k = (0.5, 0.5, 0)", "conduction_bottom_at": "zone-boundary point k = (0.5, 0.5, 0)", "least_direct_gap_eV": 2.31, "sizes_of_the_largest_moments_within_atomic_spheres_μB": {"Mn": 4.03, "Cr": 2.47}}, "structure": {"cell": {"a": 5.924, "b": 5.931, "c": 10.344, "alpha": 76.05, "beta": 75.25, "gamma": 61.91}, "sites": [["Mn", "1a", 0, 0, 0], ["Mn", "1b", 0, 0, 0.5], ["Mn", "2i", 0.0625, 0.567, 0.3097], ["Mn", "2i", 0.2686, 0.7326, 0.7498], ["Mn", "2i", 0.4235, 0.9455, 0.1903], ["Cr", "1c", 0, 0.5, 0], ["Cr", "1e", 0.5, 0.5, 0], ["Cr", "1f", 0.5, 0, 0.5], ["Cr", "1h", 0.5, 0.5, 0.5], ["O", "2i", 0.0775, 0.1573, 0.1183], ["O", "2i", 0.1341, 0.6492, 0.102], ["O", "2i", 0.1463, 0.0996, 0.6103], ["O", "2i", 0.1634, 0.6228, 0.6267], ["O", "2i", 0.354, 0.3842, 0.8919], ["O", "2i", 0.361, 0.8572, 0.3974], ["O", "2i", 0.3861, 0.8307, 0.8725], ["O", "2i", 0.4022, 0.3447, 0.3847]], "relaxed_in": "r²SCAN+U (U = 1.7 eV on Mn and 1 eV on Cr)", "starting_structure": "a calculated one from the Materials Project"}, "ground_state": {"method": "r²SCAN+U", "program": "dft", "energy_above_hull_meV_per_atom": 12, "band_gap_eV": 1.0, "magnetic_order": "ferrimagnetic"}, "notes_on_the_results": {"notes": ["Both edges belong to the spin of the negative moments.", "The remaining notes are on the crystal's structure and ground state.", "Its opposed Mn and Cr moments are equal, as in an antiferromagnet, and it counts as ferrimagnetic only because no symmetry relates their sites."]}, "run_times": {"this_property": ["HSE06 single point with band energies (28 atoms, 24 k-points, bands at 5 k-points, spin-polarised): 93 s on 16 vCPUs (AMD EPYC)."]}}